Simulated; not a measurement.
{"formula": "PdSe2", "space_group": "Pbca", "property": "the optical frequencies, with the atoms that move in each", "method": {"name": "lattice dynamics at Γ, starting from the crystal as relaxed in SCAN", "program": "VASP 6.6.1", "run_in": "SCAN", "as_run": ["VASP calculated the vibrations at Γ from displacements in SCAN, for the relaxed crystal."], "in_general": "The harmonic frequencies at the zone centre of the primitive cell are calculated in the ground state's own method and magnetic order, for a metal or an insulator. They leave out the longitudinal shift, anharmonicity and the rest of the zone, so they can't show that a crystal is stable. Against 15 or more crystals' measurements, r²SCAN's and HSE06's highest frequency was typically 2 or 3% off, more if soft. Our DFT code gives the force constants, or VASP the forces on displaced atoms, from which our own scripts take them. The scripts impose the crystal's symmetry and the acoustic sum rule, and find the modes."}, "notes": ["VASP calculated the vibrations at Γ from displacements in SCAN, for the relaxed crystal."], "caution": "Some of these results are doubtful; see the notes after them.", "structure": {"cell": {"a": 5.734, "b": 5.873, "c": 8.153}, "sites": [["Pd", "4a", 0, 0, 0], ["Se", "8c", 0.1117, 0.1193, 0.4111]], "relaxed_in": "SCAN", "starting_structure": "a measured one from the Crystallography Open Database"}, "values": {"lowest_optical_vibration_at_Γ_in_cm⁻¹": 16, "highest_vibration_at_Γ_without_the_longitudinal_shift_in_cm⁻¹": 269}, "notes_on_the_results": {"notes": ["Optical vibrations at Γ in cm⁻¹, each with the element that has the largest share of its kinetic energy: 16 (58% Se), 25 (59% Se), 38 (58% Pd), 79 (89% Pd), 81 (93% Pd), 99 (94% Se), 100 (97% Se), 121 (60% Se), 123 (56% Pd), 129 (59% Se), 131 (61% Se), 135 (54% Se), 136 (53% Se), 144 (100% Se), 146 (100% Se), 146 (100% Se), 147 (100% Se), 205 (100% Se), 206 (100% Se), 207 (62% Pd), 208 (60% Pd), 220 (64% Pd), 220 (64% Pd), 222 (100% Se), 225 (100% Se), 246 (58% Pd), 248 (57% Pd), 251 (56% Pd), 251 (56% Pd), 257 (100% Se), 258 (100% Se), 268 (100% Se), 269 (100% Se). In a polar crystal these are the transverse frequencies.", "The lowest frequency is too near zero to tell whether the crystal would distort, since for such a vibration a real one under 20 cm⁻¹ can't be told from an imaginary one.", "Each element's frequency in cm⁻¹, if one of its atoms moved in every primitive cell, all in step, with the other atoms held, as a root mean square over sites and directions: Pd 162 and Se 182. The root mean square of all the frequencies at Γ, with the three acoustic ones as zero, is 176 cm⁻¹."], "on_the_method": {"caveats": ["The lowest frequency is too near zero to tell whether the crystal would distort, since for such a vibration a real one under 20 cm⁻¹ can't be told from an imaginary one."]}}, "run_times": {"this_calculation": ["VASP, SCAN forces in one displaced cell for Γ phonons, 24 runs (12 atoms): from 2.9 min (90 k-points) to 15 min (336 k-points) on 16 vCPUs, summing to 3.4 h."]}}